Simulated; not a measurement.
{"formula": "Sr6PN2Cl3", "space_group": "C2/m", "property": "orbital make-up of the electronic states", "method": {"name": "r²SCAN+rVV10, with Löwdin's projections of the states", "program": "our DFT code", "known_error": "In our tests on 61 crystals, our DFT code and VASP agreed within 0.05 eV on a centre and 1 point on a share nine times in ten, but another choice of orbitals often changes a share by 10 to 60% of itself, and typically moves a centre by 0.1 eV, or by 0.3 for an early metal's d and 0.7 for a metal's p."}, "notes": ["Our DFT code projects the states on free atoms' orbitals, made orthogonal by Löwdin's method, and our own script averages over energy, so counts and shares are approximate.", "A shell's centre is the mean energy of the middle 80% of its filled states, over all its element's atoms, and its marks are the means around their 10% and 90% points. Its count includes its share of the bonds, so a formally empty shell has one too.", "What a shell has below the lowest energy that is counted, as in the 2s bands of N, O and F, is left out, so its count can be short.", "Energies are from the valence-band top, and states are counted down to −12 eV. A shell may have gaps between its marks, so its centre is a mean and needn't be a level. Weight in a distant band can pull a mark far out, and the centre too.", "The shares of the highest filled and the lowest empty state are means over any states that are degenerate with them. Those within 0.3 eV can differ, since a flatter band nearby can outweigh that state.", "The rest of the states lies in shells that aren't named, such as most elements' outer s, or in no orbital, as between the atoms. Most metals' empty p shells aren't projected on, so their neighbours' counts and shares take in part of that weight.", "The empty d shell of Sr is projected on for the shares, and not for the counts.", "The d shell of Sr is wide enough to take in part of the neighbours' states, so its weight in the filled states can be too high.", "The remaining notes are on the crystal's structure and ground state.", "The gap in r²SCAN+rVV10 is typically 20 to 30% too narrow, by our tests."], "values": {"filled_shells": {"P 3p": {"electrons_per_atom": 5.0, "centre_eV": -0.56, "lower_mark_eV": -1.1, "upper_mark_eV": -0.1}, "N 2p": {"electrons_per_atom": 4.9, "centre_eV": -0.47, "lower_mark_eV": -1.0, "upper_mark_eV": -0.1}, "Cl 3p": {"electrons_per_atom": 5.7, "centre_eV": -4.99, "lower_mark_eV": -5.4, "upper_mark_eV": -4.5}}, "shares_within_0.3_eV_of_the_valence_band_top_percent": {"N 2p": 52, "P 3p": 23, "Sr 4d": 21, "Cl 3p": 1, "the rest": 4}, "shares_within_0.3_eV_of_the_conduction_band_bottom_percent": {"Sr 4d": 94, "N 2p": 1, "Cl 3p": 1, "the rest": 4}, "shares_of_the_highest_filled_state_percent": {"N 2p": 44, "P 3p": 32, "Sr 4d": 20, "Cl 3p": 1, "the rest": 3}, "shares_of_the_lowest_empty_state_percent": {"Sr 4d": 95, "the rest": 4}}, "structure": {"cell": {"a": 7.006, "b": 12.133, "c": 7.427, "beta": 108.49}, "sites": [["Sr", "4i", 0.2971, 0, 0.8004], ["Sr", "8j", 0.2491, 0.1822, 0.1989], ["P", "2a", 0, 0, 0], ["N", "4g", 0, 0.3331, 0], ["Cl", "2d", 0, 0.5, 0.5], ["Cl", "4h", 0, 0.1633, 0.5]], "relaxed_in": "r²SCAN+rVV10", "starting_structure": "a calculated one from the Alexandria database"}, "ground_state": {"method": "r²SCAN+rVV10", "program": "our DFT code", "energy_above_hull_meV_per_atom": 36, "magnetic_order": "none"}, "run_times": {"this_property": ["Our DFT code, r²SCAN+rVV10 single point with density of states, 2 runs (12 atoms, 100 k-points, 800-point k-mesh for the density of states): 31 to 46 s each on 16 vCPUs.", "Of these, the runs added for the analysis of the shells (methods run: r²SCAN+rVV10) used 12 vCPU-minutes.", "Of these, the runs added for the analysis of the band edges (methods run: r²SCAN+rVV10) used 8.3 vCPU-minutes.", "A calculation may also rest on runs that weren't added for it."]}}